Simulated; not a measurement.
{"formula": "LaCrF6", "space_group": "R-3m", "property": "electric field gradients and quadrupole couplings", "method": {"name": "r²SCAN+U (U = 1 eV on Cr)", "program": "dft", "known_error": "In our tests on 74 crystals, none a known magnet or with a U, 83 quadrupole couplings lay typically 10% from the measured ones, but small ones can be far off, and in four salts with nearly degenerate d orbitals Fe's Mössbauer splittings were mostly 1.6 to 3 times too large."}, "notes": ["The gradients are for atoms at rest. Vzz is the tensor's principal value of largest size. A coupling is the size of eQVzz/h, for the isotope's tabulated quadrupole moment Q (Stone, IAEA, INDC(NDS)-0833, 2021).", "The gradients are those of the magnetic state, whose order, uneven filling of the orbitals or slight distortion can give a site a gradient or an asymmetry that the structure's symmetry forbids. Where it makes a site's atoms differ, the largest is given. An NQR line leaves out the hyperfine field of that order, which would split it.", "The remaining notes are on the crystal's structure and ground state.", "In our tests on five chlorides and bromides, the gap in r²SCAN with a U was up to 1.5 eV too narrow. We have tested no fluoride, whose gap may be several eV too narrow.", "r²SCAN+U can choose the wrong magnetic order, or give one to a crystal that really has none."], "caution": "Some of these results are doubtful; see the notes after them.", "structure": {"cell": {"a": 7.005, "c": 6.872}, "sites": [["La", "3a", 0, 0, 0], ["Cr", "3b", 0, 0, 0.5], ["F", "18h", 0.1211, 0.8789, 0.6745]], "relaxed_in": "r²SCAN+U (U = 1 eV on Cr)", "starting_structure": "a calculated one from the Alexandria database"}, "values": {"sites": {"La": {"Vzz_1e21_V_per_m2": 7.68, "asymmetry": 0.01, "Vzz_axis": "along c", "isotope": "139La", "quadrupole_coupling_size_MHz": 38.3, "highest_NQR_line_MHz": 8.2}, "Cr": {"Vzz_1e21_V_per_m2": -1.02, "asymmetry": 0.0, "isotope": "53Cr", "quadrupole_coupling_size_MHz": 3.71, "highest_NQR_line_MHz": 1.86}, "F": {"Vzz_1e21_V_per_m2": -7.55, "asymmetry": 0.92}}}, "ground_state": {"method": "r²SCAN+U", "program": "dft", "energy_above_hull_meV_per_atom": 53, "magnetic_order": "ferromagnetic", "kind_of_order_is_decided_in_this_method": false}, "notes_on_the_results": {"notes": ["Where the asymmetry is near 1, Vzz's sign and axis say little.", "The remaining notes are on the crystal's structure and ground state.", "The crystal's relaxation moved far from the starting structure.", "The crystal's relaxation began in space group C2/m with 8 atoms in the primitive cell, and ended within 0.03 Å of the higher symmetry of space group R-3m.", "The magnetic order is undecided, since the lowest states are too close to rank with confidence."]}, "run_times": {"this_property": ["r²SCAN+U single point with electric field gradients (8 atoms, 384 k-points, spin-polarised): 66 s on 4 vCPUs (Intel Xeon)."]}}